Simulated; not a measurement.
{"formula": "RbTl2CdBr5", "space_group": "I4/mcm", "property": "electric field gradients and quadrupole couplings", "method": {"name": "r²SCAN+rVV10", "program": "dft", "known_error": "In our tests on 74 crystals, 83 quadrupole couplings of various elements lay typically 10% from the measured ones, and within 25% four times in five, though small ones can be far off."}, "notes": ["The gradients are for atoms at rest. Vzz is the tensor's principal value of largest size. A coupling is the size of eQVzz/h, for the isotope's tabulated quadrupole moment Q (Stone, IAEA, INDC(NDS)-0833, 2021). A site's number counts its element's sites in the structure's order.", "Spin–orbit coupling is left out, which can move the gradients at and beside Tl. In our tests it moved some heavy elements' by next to nothing, and Bi's in Bi₂Se₃ by over half.", "We haven't compared a gradient at Tl with measurement, so the known error doesn't cover it.", "The remaining notes are on the crystal's structure and ground state.", "Without spin–orbit coupling, the gap in r²SCAN+rVV10 of a halide of Tl or Pb is typically about 10% too narrow.", "With spin–orbit coupling a gap in r²SCAN+rVV10 is usually too narrow, so it needn't be nearer the real one than the gap without."], "values": {"sites": {"Rb": {"Vzz_1e21_V_per_m2": -0.019, "asymmetry": 0.0, "isotope": "87Rb", "quadrupole_coupling_size_MHz": 0.062, "highest_NQR_line_MHz": 0.031}, "Tl": {"Vzz_1e21_V_per_m2": -9.35, "asymmetry": 0.38}, "Cd": {"Vzz_1e21_V_per_m2": -3.14, "asymmetry": 0.0}, "Br1": {"Vzz_1e21_V_per_m2": -9.33, "asymmetry": 0.0, "Vzz_axis": "along c", "isotope": "79Br", "quadrupole_coupling_size_MHz": 69.6, "highest_NQR_line_MHz": 34.8}, "Br2": {"Vzz_1e21_V_per_m2": 23.7, "asymmetry": 0.1, "Vzz_axis": "towards a neighbouring Cd", "isotope": "79Br", "quadrupole_coupling_size_MHz": 177, "highest_NQR_line_MHz": 88.6}}}, "structure": {"cell": {"a": 8.559, "c": 15.969}, "sites": [["Rb", "4a", 0, 0, 0.25], ["Tl", "8h", 0.1494, 0.6494, 0], ["Cd", "4b", 0, 0.5, 0.25], ["Br", "4c", 0, 0, 0], ["Br", "16l", 0.1668, 0.6668, 0.3524]], "relaxed_in": "r²SCAN+rVV10", "starting_structure": "a calculated one from the Alexandria database"}, "ground_state": {"method": "r²SCAN+rVV10", "program": "dft", "energy_above_hull_meV_per_atom": 20, "magnetic_order": "none"}, "notes_on_the_results": {"notes": ["By Löwdin's projections, Br1's p orbital along the axis of Vzz holds 1.93 electrons, and the two across it 1.77 each on average; Br2's p orbital along the axis of Vzz holds 1.75 electrons, and the two across it 1.91 each on average. These counts move charge from anions to cations, so they compare only between sites with like neighbours, and to about 0.03 electron. In our tests an imbalance of under 0.2 electron followed the gradient poorly."]}, "run_times": {"this_property": ["r²SCAN+rVV10 single point with electric field gradients (18 atoms, 75 k-points): 42 s on 4 vCPUs (Intel Xeon).", "r²SCAN+rVV10 single point (18 atoms, 75 k-points): 38 s on 4 vCPUs (Intel Xeon).", "Together these used 5.3 vCPU-minutes."]}}